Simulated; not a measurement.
{"formula": "HgCd4O5", "space_group": "I4/m", "property": "surface energy and work function", "of": {"face": "(3 1 0)", "termination": "HgCd4O5, with HgCd4O5 at 2.38 Å beneath it as cut"}, "method": {"name": "r²SCAN on a slab", "program": "dft", "known_error": "In our r²SCAN tests, work functions were 0.2 eV too low on average and up to 0.7 (37 faces of 16 crystals), and five elements' mean surface energies within 21% of measurement; compounds' are untested."}, "notes": ["The surface stress is rough: in our test on one face of a metal, it went from 0.8 to 1.9 N/m with the mesh and the thickness.", "The cut breaks 14.3 Cd–O (2.32 to 2.39 Å) and 3.6 Hg–O (2.45 Å) bonds per nm², for the two new faces together.", "The slab is bare and stoichiometric. A learned potential (PET-OMat) chose its cut and starting positions, from which r²SCAN relaxed it. A reconstruction may have been missed, and no other thickness was tried.", "The values leave out spin–orbit coupling."], "caution": "Some of these results are doubtful; see the notes after them.", "structure": {"cell": {"a": 7.514, "c": 4.711}, "sites": [["Hg", "2a", 0, 0, 0], ["Cd", "8h", 0.1989, 0.3969, 0], ["O", "2b", 0, 0, 0.5], ["O", "8h", 0.1061, 0.6912, 0]], "relaxed_in": "r²SCAN", "starting_structure": "a calculated one from the Alexandria database", "slab": {"atoms": 100, "thickness_A": 11.9, "surface_cell": {"a": 9.42, "b": 12.11, "gamma": 78.8}}}, "values": {"surface_energy_J_per_m2": 0.62, "work_function_eV": null, "tensile_surface_stress_averaged_over_directions_N_per_m": 2.4, "outer_atoms_move_out_from_slab_middle_A": {"O": {"least": -0.06, "greatest": 0.13}, "Cd": 0.0, "Hg": 0.18}}, "ground_state": {"method": "r²SCAN", "program": "dft", "energy_above_hull_meV_per_atom": 46, "magnetic_order": "none"}, "notes_on_the_results": {"notes": ["The crystal has next to no gap, but the slab has one of 0.29 eV, and its Fermi level is taken at the middle of that. So its levels are unreliable, and aren't given as values.", "Relaxing doubles the face's cell."]}, "run_times": {"this_property": ["The learned potential PET-OMat, first guess at the structure, which DFT may not use (10 atoms): 13 s on 4 vCPUs (AMD EPYC).", "The learned potential PET-OMat, screening and relaxations of candidate slabs, 3 runs (at most 112 atoms): from 57 s (1 face) to 8.3 min (14 faces) on 16 vCPUs (AMD EPYC), summing to 10 min.", "r²SCAN relaxation in a fixed cell, 5 runs (cell with vacuum): from 36 s (30 atoms, 40 k-points, 4 steps) to 3.7 min (100 atoms, 12 k-points, 5 steps) on 16 vCPUs (AMD EPYC), summing to 8.4 min.", "r²SCAN single point, 8 runs: from 38 s (10 atoms, 1,728 k-points) to 5.3 min (100 atoms, 30 k-points, cell with vacuum) on 16 vCPUs, summing to 13 min.", "r²SCAN single point, 2 runs: 5 s (20 atoms, 864 k-points) and 6 s (60 atoms, 48 k-points, cell with vacuum) on one H100 GPU.", "r²SCAN single point with band energies (100 atoms, 30 k-points, bands at 14 k-points, cell with vacuum): 7.2 min on 16 vCPUs (AMD EPYC).", "Together these used 10 vCPU-hours and 11 s of an H100.", "These runs were for 5 cuts of its faces together."]}}